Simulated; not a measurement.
{"formula": "LiVSi2O6", "space_group": "C2/c", "property": "barrier to an ion's migration", "of": {"ion": "Li", "charge": 1, "mechanism": "vacancy", "path": "the easiest"}, "method": {"name": "r²SCAN+U (U = 1 eV on V) in a supercell, on paths from nudged elastic bands in the learned potential PET-OMat", "program": "The DFT code, with UPET 0.3.1 and ASE 3.30 for the paths", "known_error": ""}, "notes": ["The barrier is the least energy, above the lowest form of one isolated vacancy, at which the hops that were found join into an endless path. The energy to make the vacancy, its binding to other defects, and zero-point motion are left out.", "The supercell has 60 atoms and repeats every 8.6 Å, with the crystal's lattice held. The vacancy is made by removing Li⁺, against a uniform background charge, so no polaron goes with it.", "The potential's own figures and the size corrections come from structures that the learned potential PET-OMat relaxed and DFT didn't. The potential was trained on PBE, and has no notion of charge.", "Each energy has its own size correction, for the strain between the defect and its periodic copies, which the potential finds in a cell of 300 atoms. By a sum over point charges, the charge's interaction with its copies makes the barrier too high by about 0.7 eV divided by the static permittivity, which wasn't calculated.", "The search follows a limited number of forms and hops, and can miss a lower path.", "Fixed settings of the search for hops, unless a run says otherwise: BFGS relaxes the defect's forms to 0.015 eV/Å or for 150 steps, whichever comes first. Each hop is first relaxed halfway along, in up to 5 of the roomiest ways past the atoms in between. Only hops that may bear on a barrier, and a few more, get a band, by one of those ways. Another way gets one only if its middle lies below that band's top, so a lower way can be missed. A band starts with 5 to 9 images between its ends, and has springs of 1 eV/Å² and the improved tangent. FIRE moves it to 0.3 eV/Å or for 25 steps, and then, with its top image climbing and looser limits for the others, to 0.04 eV/Å or for 80 steps. A band that passes a resting place is split there. A top image that hasn't settled is then moved on its own, by BFGS. A hop is given up if its ends relax to other places, if over 0.12 eV/Å is left on its top image, or if an atom jumps over 2.2 Å between images. In a larger cell BFGS relaxes each form and saddle to 0.01 eV/Å or for 110 steps, with a saddle kept from moving along its unstable mode, or along its band if none is found. It counts as lost there if its fastest atom's distance to one of its 4 nearest neighbours changes by over 0.3 Å. Any band still running 120 minutes into the search is stopped, and so is any relaxation at 180 minutes.", "Fixed settings of the denser bands in PET-OMat: up to 12 hops that still have no saddle, and may decide the easiest path or the barrier that was asked for, get such bands from two starts, and keep the lower. Those have 7 to 35 images between their ends, whatever number the run has set, and springs of 5 eV/Å². FIRE moves them whole for up to 250 steps, and only then do their top images climb, by BFGS. They are given up 220 minutes into the search, and in this potential the search's other two limits on time are 180 minutes longer than usual.", "Fixed settings of DFT's correction of a hop: it takes up to 10 quasi-Newton steps, which start from the potential's force constants and move no atom over 0.2 Å. They end once the next is predicted to change the energy by under 0.02 eV, or 0.06 after the last that is allowed, and that change is added. A saddle whose first forces reach 0.15 eV/Å (rms) is also tested by a step off it, if any step is left.", "The remaining notes are on the crystal's structure and ground state.", "In our tests on oxides, the gap in r²SCAN with a U missed measured ones by 0.5 eV on average, and was about as often too wide as too narrow.", "r²SCAN+U can choose the wrong magnetic order, or give one to a crystal that really has none."], "caution": "Some of these results are doubtful; see the notes after them.", "values": {"barrier_eV": 1.76, "path_crosses_the_crystal": "along [101]", "hops_calculated_in_DFT": [{"between": "two Li sites", "length_Å": 4.66, "direction": "along ⟨101⟩", "saddle_above_the_lowest_form_eV": 1.76}, {"between": "two Li sites", "length_Å": 5.32, "direction": "along c", "saddle_above_the_lowest_form_eV": 1.94}, {"between": "two Li sites", "length_Å": 4.91, "direction": "along ⟨011⟩", "saddle_above_the_lowest_form_eV": 1.96}], "neighbours_of_the_moving_ion": {"at_the_limiting_saddle": "2 O at 1.86 Å and 2 Si at 2.24 Å", "nearest_other_atom_there": "O at 2.34 Å", "nearest_O_there_had_they_not_moved": "1.69 Å", "nearest_O_when_it_is_on_its_lattice_site": "4 at 2.02 to 2.16 Å"}, "size_correction_in_the_barrier_eV": 0.06, "by_the_learned_potential_alone": {"barrier_eV": 1.63, "energies_along_the_limiting_hop_without_size_correction_eV": [0.0, 0.15, 0.48, 0.87, 1.33, 1.57, 1.29, 0.83, 0.46, 0.15, 0.0], "limiting_hop_bows_by_Å": 0.3}}, "structure": {"cell": {"a": 9.647, "b": 8.597, "c": 5.32, "beta": 109.63}, "sites": [["Li", "4e", 0, 0.2402, 0.25], ["V", "4e", 0, 0.5933, 0.25], ["Si", "8f", 0.2025, 0.0909, 0.7289], ["O", "8f", 0.1176, 0.4122, 0.1581], ["O", "8f", 0.1288, 0.2597, 0.6675], ["O", "8f", 0.1444, 0.0007, 0.4425]], "relaxed_in": "r²SCAN+U (U = 1 eV on V)", "starting_structure": "a measured one from the Crystallography Open Database"}, "ground_state": {"method": "r²SCAN+U", "program": "dft", "energy_above_hull_meV_per_atom": 0, "magnetic_order": "antiferromagnetic"}, "notes_on_the_results": {"notes": ["The supercell's net moment is 0.0 μB with the vacancy at rest, and 0.0 at the saddle. Each was started from one pattern of spins, and other states of the spins or orbitals, which weren't searched, could shift the barrier.", "On the potential's vacancy and saddle, r²SCAN+U found forces of 0.26 eV/Å (rms). Relaxing them in r²SCAN+U moved atoms by up to 0.15 Å. That took 1 step for the vacancy and 2 steps for the saddle.", "Of 4 candidate hops, the potential has a finished band for each. With no correction for the cell's size, it has the limiting hop's top at 1.57 eV. The lowest hop that this calculation left to the potential is one of 5.20 Å along ⟨011⟩, with its top at 4.36 eV by a path that bows 4.4 Å.", "Joining hops into one network in all three directions takes 1.96 eV, by a calculation that rests partly on structures which only the potential relaxed.", "To the potential this lattice is squeezed, with a mean pressure of 5.3 GPa, which can shift its own values. PET-OMat learned the oxides and fluorides of V with a Hubbard U. PET-OMat takes no spins as input, and learned mostly from parallel ones.", "In the supercell the potential has 1.57 eV for the saddle that limits its own easiest path, and on the same structures, with no atom moved, a second potential, MACE-MPA-0, has 1.46 eV."]}, "run_times": {"this_property": ["The learned potential PET-OMat, relaxations and nudged elastic bands for a vacancy's hops, then single points of the smaller cell in MACE-MPA-0 (59 atoms, at least 4 paths, minima and saddles relaxed again with 299 atoms): 12 min on 16 vCPUs (AMD EPYC).", "The learned potential PET-OMat, finite-difference Hessian to precondition DFT's steps, 4 runs (59 atoms): 35 to 43 s each on 4 vCPUs, summing to 2.5 min.", "r²SCAN+U single point, 14 runs (59 atoms, 1 k-point, spin-polarised, charged cell): 24 to 69 s each on 4 vCPUs, summing to 8.7 min.", "Together these used 4.0 vCPU-hours."]}}